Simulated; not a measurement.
{"material": "amorphous SiO₂/largely crystalline HfO₂ with an oxide layer of 50% B and 50% Ra", "family": "dipole layers between amorphous silica and largely crystalline hafnia", "design": {"dopant": "Ra", "codopant": "B", "share": 50}, "added_cations_1e14_per_cm2": {"B": 3.63, "Ra": 3.63}, "method": "Learned potentials made this structure. NEP89 quenched the two films, and PET-MAD relaxed them, and then, with every mass set to 25 u, melted the middle of the stack at 5000 K, held it at 3200 K for 4.5 ps, cooled it to 1400 K in 9 ps and then to 100 K, and relaxed it. r²SCAN at 500 eV (PAW, Γ point, dipole correction) then relaxed it for up to 12 steps, towards 0.12 eV/Å. Atoms tagged 0 stayed where the potentials put them, and those tagged 2 moved as one body. The undoped stacks' and crystalline oxides' values were calculated beforehand in the DFT code, with the same PAW files. A threshold shift is the vacuum step of a blank, which is the same stack with a layer of HfO₂, less this stack's.", "check_against_measurements": "This method missed its check: for six elements, differences between mean shifts were 0.32 V off, where 0.25 was allowed and predicting no change gives 0.44. That supports a large change's direction, and not its size. The other quantities are unchecked. No measured shift was compared for B. No measured shift was compared for Ra.", "limits": "There is no silicon channel, gate metal or fixed charge, and the layer was put at the interface by hand. The potentials have no explicit long-range electrostatics. PET-MAD's energies favour large dipoles more than r²SCAN's do, so it probably exaggerates differences between layers. The slab's free faces can set its gap. The melt's height is fixed by an assumed volume for each oxide, which the added thickness mostly repeats.", "note": "This is one small glass. Its step scatters from glass to glass by 0.6 to 1.2 V, depending on the layer, so only the mean of many is a prediction. A state's shares are as the DFT code divides it among the atoms, and another division would give other shares.", "zero_of_the_shifts": "The blank only adds HfO₂ to HfO₂, which should shift nothing, yet its vacuum step lies 0.26 ± 0.05 V from that of the stack with no layer, for an unknown cause. So the zero of these shifts is unsure by about that much, and those from the blank were mostly more negative than the measured ones.", "threshold_shift_of_all_cells_V": {"mean": -0.933, "standard_error": 0.08, "cells": 128, "mean_from_the_stack_with_no_layer": -0.669}, "r2SCAN": {"vacuum_step_hafnia_less_silica_eV": -0.366, "slab_gap_eV": 4.486, "highest_filled_state_shares": {"O": 0.95, "Si": 0.0, "Hf": 0.05, "Ra": 0.0, "B": 0.0}, "lowest_empty_state_shares": {"O": 0.66, "Si": 0.21, "Hf": 0.07, "Ra": 0.04, "B": 0.02}, "threshold_shift_V": -1.475, "largest_force_left_eV_per_angstrom": 0.829, "dopants": {"B": {"effective_coordination_number": 2.97, "oxygen_bond_angstrom": 1.375, "share_of_its_oxygens_on_Si": 0.36, "share_of_its_oxygens_on_Hf": 0.55}, "Ra": {"effective_coordination_number": 6.78, "oxygen_bond_angstrom": 2.815, "share_of_its_oxygens_on_Si": 0.31, "share_of_its_oxygens_on_Hf": 0.69}}, "Si_O_Si_bridges": 44, "oxygens_on_one_Si": 8, "O_O_bonds": 0}, "structure_from_the_learned_potentials": {"cell_angstrom": [10.5, 10.5, 30.0], "elements": "O Si O Si O O Si Si O Si O Si O O O O Si O O O O Si Si O O O Si O O O O O Si O O O O Si O O O O Si O O Si Si Si O O O Si O O Si O O O O O O Si Si O O O O O Si Si Si Si O Hf O O Hf O O O Hf Hf O O O Hf O Hf O Hf O O Hf O O O O Hf O O O O O Hf Hf O O Hf Hf O O Hf Hf O Hf O O Hf O O O O O O O O Hf O Hf O Hf O O O O O O Hf O O O Hf Hf Hf O Ra O Ra B B O Ra B O Ra O O B O O O O", "tags": "001110000111110001010111100110010101011101101011111100110110000000000011112222222112121111212222121111112121222222222121111222211122121211112111111111111111111111", "positions_angstrom": [[10.264, 2.8, 5.702], [2.263, 7.018, 7.247], [4.107, 5.822, 12.811], [7.837, 0.584, 12.269], [3.445, 7.771, 11.284], [3.798, 2.827, 8.492], [10.419, 5.594, 7.742], [8.931, 3.667, 6.211], [3.517, 6.931, 6.244], [3.588, 7.424, 12.876], [5.553, 1.835, 10.111], [4.142, 2.614, 10.037], [7.705, 4.295, 11.145], [4.982, 9.98, 11.047], [2.628, 7.058, 8.827], [5.298, 7.05, 8.067], [6.586, 6.3, 8.66], [6.513, 0.015, 13.164], [7.691, 7.498, 8.725], [8.724, 6.714, 10.977], [1.378, 5.684, 7.063], [6.786, 5.97, 14.551], [4.953, 10.118, 12.649], [9.233, 2.454, 10.224], [0.716, 10.475, 11.205], [4.754, 1.205, 6.55], [3.985, 2.627, 6.887], [7.445, 0.144, 10.743], [7.744, 6.975, 15.385], [5.816, 10.239, 8.521], [1.142, 0.468, 6.332], [2.273, 7.387, 13.776], [9.658, 3.0, 8.772], [1.179, 1.303, 12.985], [2.437, 2.69, 6.339], [2.795, 3.422, 12.822], [10.167, 6.987, 8.519], [7.376, 5.824, 11.374], [4.304, 4.038, 10.794], [3.875, 0.821, 13.095], [7.506, 3.908, 5.425], [0.982, 7.931, 10.652], [5.984, 0.275, 10.035], [3.308, 9.922, 7.642], [9.963, 3.8, 12.488], [5.055, 7.336, 6.48], [0.434, 9.374, 10.095], [9.036, 7.526, 9.572], [6.251, 6.075, 10.24], [7.804, 2.168, 12.462], [9.371, 9.057, 9.904], [3.34, 4.701, 11.911], [1.452, 8.335, 6.738], [1.031, 9.946, 8.739], [2.314, 7.036, 10.401], [2.961, 1.794, 10.833], [5.306, 8.948, 6.256], [2.152, 5.538, 11.094], [4.574, 8.694, 13.371], [5.923, 6.235, 5.615], [10.247, 4.506, 8.924], [1.723, 9.815, 7.317], [6.281, 4.722, 6.186], [6.855, 5.044, 7.675], [4.933, 3.802, 6.258], [8.547, 2.899, 7.594], [9.44, 5.187, 6.521], [0.447, 2.175, 8.187], [0.943, 2.064, 6.618], [4.836, 10.209, 7.215], [2.662, 1.805, 12.443], [8.788, 3.206, 11.642], [0.712, 5.214, 20.984], [7.579, 9.252, 19.027], [0.687, 6.44, 24.512], [0.682, 8.881, 24.574], [9.436, 2.494, 24.151], [2.432, 6.489, 22.553], [4.182, 6.438, 24.51], [2.434, 1.241, 22.569], [2.433, 7.735, 24.142], [0.588, 4.281, 17.741], [8.298, 3.805, 17.106], [9.433, 9.214, 22.76], [3.744, 7.572, 19.895], [5.936, 2.493, 24.151], [4.827, 6.112, 17.983], [5.866, 1.42, 20.456], [4.59, 2.597, 19.434], [8.182, 4.103, 19.155], [5.93, 6.493, 22.552], [2.322, 4.84, 18.693], [0.686, 5.076, 23.035], [2.434, 3.959, 22.754], [7.684, 8.882, 24.575], [0.684, 3.638, 24.57], [7.577, 2.555, 20.337], [9.433, 7.737, 24.144], [5.971, 0.24, 18.826], [7.246, 7.056, 18.528], [7.283, 9.243, 17.049], [0.495, 0.116, 20.823], [4.265, 0.137, 20.904], [9.682, 6.509, 20.452], [4.184, 10.328, 23.051], [7.619, 0.058, 20.887], [9.436, 6.489, 22.556], [6.301, 7.479, 16.84], [7.685, 10.329, 23.054], [5.935, 3.964, 22.756], [7.685, 1.196, 24.528], [2.434, 2.491, 24.152], [0.684, 10.328, 23.052], [9.438, 3.959, 22.752], [7.687, 5.076, 23.033], [0.687, 1.194, 24.528], [4.182, 8.88, 24.572], [9.233, 1.303, 20.427], [4.185, 1.194, 24.527], [9.271, 0.098, 18.802], [4.208, 5.196, 20.866], [2.443, 10.226, 18.81], [9.711, 5.46, 18.743], [5.935, 9.218, 22.764], [7.687, 3.638, 24.566], [5.934, 1.245, 22.569], [5.933, 7.736, 24.142], [3.47, 2.856, 16.766], [4.378, 9.35, 19.297], [6.038, 8.447, 20.118], [4.184, 5.075, 23.035], [2.433, 9.214, 22.76], [7.865, 5.519, 20.774], [9.435, 1.24, 22.57], [1.037, 7.52, 19.783], [7.682, 6.441, 24.506], [4.679, 8.79, 17.322], [2.47, 6.134, 20.38], [9.955, 2.918, 19.42], [6.001, 3.477, 16.654], [4.183, 3.637, 24.568], [0.388, 9.355, 19.246], [4.628, 4.073, 18.016], [5.788, 6.392, 19.992], [7.313, 4.451, 14.96], [10.372, 5.889, 13.714], [2.62, 0.634, 16.588], [2.173, 2.269, 20.26], [7.242, 3.927, 16.246], [2.428, 2.015, 16.88], [9.398, 0.227, 12.711], [2.706, 7.138, 16.332], [2.029, 10.242, 17.464], [1.027, 9.366, 17.233], [5.701, 0.764, 16.086], [9.198, 8.352, 19.915], [7.004, 6.146, 12.925], [0.22, 0.525, 12.334], [5.364, 6.374, 15.242], [0.815, 5.236, 16.131], [1.23, 2.376, 17.409], [6.258, 4.528, 19.132]]}, "structure_after_r2SCAN": {"cell_angstrom": [10.5, 10.5, 30.0], "elements": "O Si O Si O O Si Si O Si O Si O O O O Si O O O O Si Si O O O Si O O O O O Si O O O O Si O O O O Si O O Si Si Si O O O Si O O Si O O O O O O Si Si O O O O O Si Si Si Si O Hf O O Hf O O O Hf Hf O O O Hf O Hf O Hf O O Hf O O O O Hf O O O O O Hf Hf O O Hf Hf O O Hf Hf O Hf O O Hf O O O O O O O O Hf O Hf O Hf O O O O O O Hf O O O Hf Hf Hf O Ra O Ra B B O Ra B O Ra O O B O O O O", "tags": "001110000111110001010111100110010101011101101011111100110110000000000011112222222112121111212222121111112121222222222121111222211122121211112111111111111111111111", "positions_angstrom": [[10.264, 2.8, 5.702], [2.263, 7.018, 7.247], [4.241, 5.873, 12.821], [8.021, 0.592, 12.233], [3.74, 7.726, 11.106], [3.798, 2.827, 8.492], [10.419, 5.594, 7.742], [8.931, 3.667, 6.211], [3.517, 6.931, 6.244], [3.818, 7.495, 12.722], [5.666, 1.896, 10.037], [4.229, 2.639, 10.028], [7.738, 4.387, 11.572], [5.127, 10.046, 11.05], [2.628, 7.058, 8.827], [5.298, 7.05, 8.067], [6.586, 6.3, 8.66], [6.706, 0.055, 13.127], [7.691, 7.498, 8.725], [8.788, 6.691, 10.922], [1.378, 5.684, 7.063], [7.255, 6.695, 14.434], [5.162, 10.152, 12.656], [9.149, 2.562, 10.224], [0.87, 10.506, 11.177], [4.754, 1.205, 6.55], [3.985, 2.627, 6.887], [7.574, 0.228, 10.691], [7.909, 8.082, 14.839], [5.816, 10.239, 8.521], [1.142, 0.468, 6.332], [2.466, 7.72, 13.47], [9.658, 3.0, 8.772], [1.368, 1.271, 13.003], [2.437, 2.69, 6.339], [3.001, 3.422, 12.86], [10.167, 6.987, 8.519], [7.41, 5.925, 11.426], [4.387, 4.069, 10.77], [4.074, 0.83, 13.112], [7.506, 3.908, 5.425], [1.145, 7.954, 10.7], [6.089, 0.331, 10.01], [3.308, 9.922, 7.642], [10.228, 3.811, 12.406], [5.055, 7.336, 6.48], [0.533, 9.363, 10.131], [9.047, 7.538, 9.556], [6.325, 5.985, 10.219], [8.02, 2.165, 12.542], [9.463, 9.026, 9.976], [3.482, 4.72, 11.949], [1.452, 8.335, 6.738], [1.031, 9.946, 8.739], [2.464, 7.046, 10.411], [3.11, 1.792, 10.868], [5.306, 8.948, 6.256], [2.281, 5.573, 11.146], [4.859, 8.676, 13.291], [5.923, 6.235, 5.615], [10.247, 4.506, 8.924], [1.723, 9.815, 7.317], [6.281, 4.722, 6.186], [6.855, 5.044, 7.675], [4.933, 3.802, 6.258], [8.547, 2.899, 7.594], [9.44, 5.187, 6.521], [0.447, 2.175, 8.187], [0.943, 2.064, 6.618], [4.836, 10.209, 7.215], [2.844, 1.804, 12.487], [8.93, 3.288, 11.726], [1.594, 6.642, 20.49], [8.37, 10.555, 18.465], [1.523, 7.832, 24.004], [1.518, 10.274, 24.065], [10.273, 3.886, 23.642], [3.269, 7.881, 22.045], [5.019, 7.831, 24.002], [3.27, 2.634, 22.061], [3.269, 9.127, 23.634], [1.242, 5.402, 17.306], [9.446, 4.885, 16.81], [10.27, 10.606, 22.252], [4.489, 9.072, 19.71], [6.772, 3.886, 23.643], [5.449, 7.5, 17.839], [6.691, 2.764, 19.889], [5.533, 4.017, 18.83], [9.022, 5.424, 18.835], [6.767, 7.885, 22.044], [2.976, 6.211, 18.122], [1.522, 6.468, 22.527], [3.27, 5.352, 22.246], [8.521, 10.274, 24.067], [1.521, 5.03, 24.062], [8.412, 3.904, 19.968], [10.27, 9.13, 23.635], [6.775, 1.521, 18.304], [8.025, 8.384, 18.048], [7.941, 10.412, 16.519], [1.325, 1.459, 20.296], [5.093, 1.554, 20.387], [10.566, 7.901, 19.935], [5.02, 11.72, 22.543], [8.431, 1.387, 20.369], [10.273, 7.882, 22.048], [6.862, 8.686, 16.508], [8.522, 11.722, 22.545], [6.772, 5.356, 22.248], [8.522, 2.588, 24.02], [3.271, 3.884, 23.643], [1.52, 11.72, 22.544], [10.274, 5.352, 22.244], [8.524, 6.468, 22.524], [1.524, 2.587, 24.02], [5.018, 10.272, 24.063], [10.064, 2.582, 19.929], [5.022, 2.586, 24.019], [10.078, 1.427, 18.247], [5.032, 6.538, 20.396], [3.267, 11.614, 18.264], [10.493, 6.771, 18.326], [6.772, 10.61, 22.256], [8.524, 5.031, 24.058], [6.771, 2.638, 22.061], [6.77, 9.128, 23.634], [4.426, 4.127, 16.192], [5.136, 10.676, 18.852], [6.837, 9.767, 19.59], [5.02, 6.468, 22.526], [3.269, 10.607, 22.252], [8.679, 6.892, 20.328], [10.271, 2.633, 22.062], [1.852, 8.849, 19.094], [8.519, 7.834, 23.998], [5.293, 10.028, 16.849], [3.338, 7.485, 19.761], [10.828, 4.216, 19.056], [7.175, 4.37, 16.432], [5.02, 5.029, 24.059], [1.215, 10.731, 18.692], [5.596, 5.436, 17.316], [6.623, 7.718, 19.608], [8.35, 5.491, 14.745], [10.735, 6.186, 13.406], [3.488, 1.933, 16.012], [3.105, 3.698, 19.754], [8.352, 4.892, 16.008], [3.37, 3.314, 16.364], [9.574, 0.214, 12.67], [3.098, 8.284, 16.016], [2.879, 11.578, 16.914], [1.877, 10.698, 16.679], [6.392, 1.929, 15.559], [10.027, 9.712, 19.378], [7.009, 6.563, 12.831], [0.4, 0.528, 12.333], [5.999, 6.63, 15.481], [1.368, 6.293, 15.674], [2.21, 3.643, 16.989], [7.181, 5.973, 18.487]]}, "run_times": ["melt and quench of 2 cells with the learned potential PET-MAD, 64 runs (162 atoms): 3,363 to 5,382 s each on 4 vCPUs (AMD EPYC).", "r²SCAN relaxation, 128 runs (162 atoms): 277 to 1,927 s each on 16 vCPUs (AMD EPYC, Intel Xeon).", "HSE06 single point, 4 runs (162 atoms): 402 to 919 s each on 16 vCPUs (AMD EPYC, Intel Xeon)."]}